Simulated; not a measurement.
{"fragment": "AlH2F", "formula": "AlH2F", "face": "NiAl(110)", "about": "Part of a network of reactions for the thermal atomic layer deposition of NiAl on itself. The slab was cut from the crystal at rev-vdW-DF2's lattice (a = 2.881 Å), and is 6.2 Å thick, with its lowest 50% of atoms held and Al and Ni outermost. In rev-vdW-DF2 it had the lowest surface energy of 8 endings of 5 low-index faces that aren't polar, each in its smallest cell, at chemical potentials midway between those of the film's equilibria with its two neighbouring solids. In rev-vdW-DF2's tests of this slab with Cl, CO and an adatom, a finer k-mesh than the energies' moved an energy of adsorption by up to 0.02 eV (1.2%), a wider cell (where the site was the same) by 0.01 eV (1.1%), and more held layers by 0.04 eV (2.9%), where the percentages are of those energies' mean size.", "method": "Plane-wave PAW DFT. rev-vdW-DF2 made the structures and vibrations, from starts that learned potentials proposed, and r²SCAN+rVV10, optB88-vdW and RPBE are single points on those structures. optB88-vdW is close kin to rev-vdW-DF2, so their agreement shows little, and RPBE has no dispersion, so it binds large fragments too weakly. A star marks what is adsorbed. Each fragment is alone in its cell on a clean face, where a film that grows is crowded and rough. Energies are electronic, with no zero-point energy unless they say so. The slab is Al32Ni32, with its lowest 32 atoms held, in a cell of 0.94 nm² by 22.5 Å, with a dipole correction. Its k-mesh is 2×2 shifted for structures and 3×3 for energies, which are extrapolated from a Gaussian smearing of 0.2 eV. Each energy had a search for lower electronic states. rev-vdW-DF2's also tested for a magnet, and the other methods have spin only where it found one. Free molecules and solids were relaxed in rev-vdW-DF2 too, in cells and meshes of their own, and each method has one cutoff for them and the slab. Atoms count as bonded within 1.22 times the sum of their covalent radii plus 0.1 Å, and hollows of different stacking aren't told apart. Wavenumbers are with the slab held still, so by the reduced mass the stretch of a bond to one of its atoms is too low, by up to about half where that atom is much the lighter.", "search": "The learned potential PET-MAD relaxed 40 starts, which were made by docking it at random sites. It then tried 16 changes to the lowest. Another learned potential relaxed 96 more starts. DFT relaxed 4 of the proposed structures.", "known_errors": ["Against 9 binding energies of H, O and small molecules on Ru, Rh and Ir, derived from measurements, the mean absolute error was 0.33 eV (29% of the mean size) in rev-vdW-DF2, 0.49 (43%) in r²SCAN+rVV10, 0.33 (29%) in optB88-vdW and 0.29 (25%) in RPBE. In rev-vdW-DF2, all of them were too strong. RPBE's error is mostly that of NH₃ and two alkanes, which it binds too weakly or not at all. In rev-vdW-DF2, 7 differences between them of over 0.2 eV (0.61 on average) were 25% off, and 100% had the right sign. So rev-vdW-DF2 missed our pass mark (0.2 eV and 25%, with differences under 50% off and 85% right in sign). Trends between faces are barely tested. No measured case had a halogen, a precursor or a large ligand, or was on Mo or a compound.", "In all 26 whole reactions that were checked against tabulated enthalpies (of metal halides, carbonyls and RuO₄), all four methods put the way from the gaseous precursor to the film too far uphill, by a mean 1.6 to 1.9 eV a molecule (47% to 57% of the mean size). Their spread doesn't show this error, and how it's shared among the steps is unknown.", "A random 75 early fragments were searched again, about three times as hard and from another seed. In rev-vdW-DF2 that found a state over 0.1 eV lower (3% of a mean formation energy) in 6 of them, by at most 0.8 eV. The larger ones among them had had about 50 to 65 starts on PET-MAD, where later ones have 112."], "first_starts_that_became_something_else_on_PET-MAD": {"AlF* + 2 H*": 5, "AlHF* + H*": 4}, "adsorption_energy_eV": {"reaction": "AlH2F(g) → AlH2F*", "rev-vdW-DF2": -2.0, "r²SCAN+rVV10": -2.41, "optB88-vdW": -1.93, "RPBE": -1.41, "range": "1.00 eV, 52% of their mean size (0.48 eV without RPBE)", "signs": "agree"}, "formation_energy_eV": {"reaction": "Al(solid) + HF(g) + 0.5 H2(g) → AlH2F*", "rev-vdW-DF2": -2.44, "r²SCAN+rVV10": -2.74, "optB88-vdW": -2.6, "RPBE": -1.83, "range": "0.91 eV, 38% of their mean size (0.30 eV without RPBE)", "signs": "agree"}, "desorption": {"about": "Whole, by detailed balance with an ideal gas, assuming that every collision sticks with no barrier, on 15 sites a nm². It may react sooner. The adsorbate's atoms vibrate harmonically on a rigid slab, with imaginary modes and those under 50 cm⁻¹ raised to that, which understates the entropy of what is loosely bound.", "°C": [200, 300, 400], "rev-vdW-DF2_zero_point_change_on_adsorbing_eV": 0.05, "free_energy_of_adsorption_at_10_Pa_eV": {"rev-vdW-DF2": [-0.7, -0.44, -0.19], "r²SCAN+rVV10": [-1.11, -0.85, -0.6], "optB88-vdW": [-0.64, -0.38, -0.12], "RPBE": [-0.12, 0.14, 0.4]}, "log10_rate_constant_per_s": {"rev-vdW-DF2": [-3.4, 0.1, 2.6], "r²SCAN+rVV10": [-7.8, -3.5, -0.5], "optB88-vdW": [-2.7, 0.7, 3.1], "RPBE": [2.8, 5.3, 7.0], "range": [10.6, 8.8, 7.5], "range_without_RPBE": [5.1, 4.2, 3.6]}}, "in_rev-vdW-DF2": {"bonded": "Al to 2 Al and 2 Ni; F to 1 Al; H to 1 Ni", "bonds_to_the_slab_Å": {"Al1–Ni(s)": [2.44, 2.47], "Al1–Al(s)": [2.76, 2.94], "F2–Al(s)": [1.91], "H3–Ni(s)": [1.56]}, "own_bonds_Å": {"Al1–F2": 1.82, "Al1–H3": 1.86, "Al1–H4": 1.58}, "bader_charge_e": -0.05, "bader_charges_e": {"Al1": 2.06, "F2": -0.96, "H3": -0.46, "H4": -0.69}, "work_function_eV": {"clean": 4.89, "with_it": 5.02}, "d_band_centre_of_the_bonded_atoms_when_clean_eV": -1.53, "largest_move_of_a_slab_atom_Å": 0.18, "wavenumbers_cm-1": "130 143 169 254 296 400 452 503 563 918 1584 1905", "poses_and_their_eV_above_it_on_the_structures_mesh": [["Al to 2 Al and 2 Ni; F to 1 Al; H to 1 Ni", 0.0], ["Al to 2 Al and 2 Ni; H to 1 Al; H to 1 Ni", 0.12], ["Al to 2 Al and 2 Ni; H to 1 Ni (×2)", 0.14]], "structure_Å": "Al1 0.00 0.00 1.90; F2 -1.52 1.01 2.01; H3 -0.94 -1.56 1.51; H4 0.64 -0.20 3.34; Al(s) 1.74 -1.33 -0.06; Al(s) -1.77 1.14 0.12; Ni(s) -0.80 -1.33 -0.03; Ni(s) 0.83 1.00 -0.16"}, "run_times": ["a search for a fragment's poses with the learned potential PET-MAD (68 atoms): 183 s on 16 vCPUs (AMD EPYC).", "relaxations with a learned potential, and not DFT (68 atoms): 12 s on one shared H100.", "rev-vdW-DF2 relaxation of a slab, 5 runs (64 to 68 atoms): 23 to 53 s each on 16 vCPUs (AMD EPYC).", "rev-vdW-DF2 single point on a slab, with a search for lower electronic states, 3 runs (64 to 68 atoms): 11 to 198 s each on 16 vCPUs (AMD EPYC).", "r²SCAN+rVV10 single point on a slab, with a search for lower electronic states, 2 runs (64 to 68 atoms): 71 to 100 s each on 16 vCPUs (AMD EPYC).", "optB88-vdW single point on a slab, with a search for lower electronic states, 2 runs (64 to 68 atoms): 18 to 39 s each on 16 vCPUs (AMD EPYC).", "RPBE single point on a slab, with a search for lower electronic states, 2 runs (64 to 68 atoms): 17 to 34 s each on 16 vCPUs (AMD EPYC).", "rev-vdW-DF2 force constants of an adsorbate by finite differences in the DFT code (68 atoms): 267 s on 16 vCPUs (AMD EPYC)."]}